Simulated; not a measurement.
{"formula": "HfGeSe", "space_group": "P4/nmm", "property": "optical response and colour of a metal", "method": {"name": "r²SCAN", "program": "dft", "known_error": "In our tests on 21 metals, its reflectance near 633 nm missed the measured one by 4 percentage points in the median, but by 19 to 28 in copper, TiN and AuAl₂, and in an earlier test by 38 in VN."}, "notes": ["The spectrum is that of independent particles, without local fields or spin–orbit coupling. The free electrons' damping isn't calculated, but taken as 0.1 eV. The transitions between bands are smeared by 0.1 eV, and their lifetimes, which would smooth peaks and dips, are left out.", "A reflectance is a flat surface's at normal incidence, and the colour is that of its mirror reflection in daylight. They and ε are means over polarisations. The film is free-standing and has that mean ε, and the sunlight is AM1.5G. The sphere is far smaller than the wavelength, and a value for a range is a mean over photon energy. The dip is the lowest clear local minimum from 390 to 750 nm, and its place is only rough.", "The lowest plasmon is taken as the first energy at which ε₁ rises through zero with an ε₂ under 2, or under 5 if that zero is sharp. The strongest peak of energy loss can lie far higher. Over 8 eV ε₁ often grazes zero, so the plasmon can be many eV wide, and another zero could have counted. Its energy hasn't been tested against measurement."], "values": {"unscreened_plasma_energy_of_free_electrons_eV": 2.74, "least_unscreened_plasma_energy_over_polarisations_eV": 1.1, "polarisation_of_plasmon_and_onset": "across c", "lowest_plasmon_eV": 20.33, "interband_onset_eV": null, "reflectance_percent": {"450 nm": 43, "550 nm": 42, "633 nm": 39, "650 nm": 40}, "permittivity_at_633_nm": {"ε1": 10, "ε2": 10}, "dip_in_reflectance": {"wavelength_nm": 630, "reflectance_percent": 39}, "interband_ε2": {"0.5 eV": 33, "0.75 eV": 7.8, "1 eV": 7.5, "1.25 eV": 11, "1.5 eV": 11, "2 eV": 10, "3 eV": 13, "5 eV": 14}, "colour_CIELAB": {"L*": 70, "a*": -2, "b*": -2, "C*": 3}, "sunlight_absorbed_by_an_opaque_piece_percent": 53, "daylight_through_a_10_nm_film_percent": 33, "width_of_hyperbolic_range_eV": 0.43, "absorption_of_a_small_sphere_in_water_um2_per_um3": {"400 to 700 nm": 11, "700 to 1350 nm": 6.7}, "mean_interband_ε2_from_800_to_2500_nm": 11}, "structure": {"origin_choice": 2, "cell": {"a": 3.701, "c": 8.251}, "sites": [["Hf", "2c", 0.25, 0.25, 0.2599], ["Ge", "2a", 0.75, 0.25, 0], ["Se", "2c", 0.25, 0.25, 0.6216]], "relaxed_in": "r²SCAN", "starting_structure": "a measured one from the Crystallography Open Database"}, "ground_state": {"method": "r²SCAN", "program": "dft", "energy_above_hull_meV_per_atom": 0, "magnetic_order": "none"}, "notes_on_the_results": {"notes": ["The free electrons' plasma energy is 2.74 eV (3.3 across c and 1.1 along c). The plasmon is given for light polarised across c, where the crystal conducts best. That polarisation's ε₁ first rises through zero at 1.14 eV, but with an ε₂ of 12 that is too damped to count as a plasmon. The lowest zero that is sharp, or has little loss, is the plasmon at 20.33 eV.", "Up to 8 eV, the mean ε₂ of the transitions between bands has a local peak of 17 at 4.4 eV. For light polarised across c, the ε₂ of the transitions between bands is already over 1 at 0.3 eV, the lowest energy that is looked at, so no onset is given. A clear window, in which it stays under 1 just above the plasmon, is looked for only where the plasmon lies under 5 eV.", "At 633 nm, depending on the polarisation, it reflects 37% across c and 42% along c, a contrast of 5 points.", "Between 0.5 and 5 eV, a small sphere of it in water absorbs with its most prominent peak at 1.06 eV, where its cross-section for each volume is 7.3 μm² per μm³ and ε is −3.7 + 11i for the polarisation that absorbs most. By 5 eV that cross-section has risen further, to 35. The sphere's plasmon needs ε₁ near −3.5 and a small ε₂.", "From 0.53 eV to 0.96 eV the crystal is hyperbolic: ε₁ is negative for one polarisation and positive for another, and in both larger in size than ε₂. The loss matters least at 0.80 eV, where ε is −27 + 10i across c and 14 + 5.2i along c. Its lower end is set by the positive ε₁, where ε is 8.9 + 9.4i along c. Its upper end is set by the negative ε₁, where ε is −9.2 + 10i across c."]}, "run_times": {"this_property": ["r²SCAN single point with independent-particle optics (6 atoms, 576 k-points, 44 empty bands): 14 min on 4 vCPUs (AMD EPYC)."]}}